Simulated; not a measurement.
{"formula": "WO2F", "space_group": "Pc", "property": "magnetic ordering temperature, exchange couplings and magnons", "method": {"name": "r²SCAN+U (U = 3 eV on W) fit to collinear orders' energies, with a classical Monte Carlo", "program": "The DFT code and UppASD 6.0.2", "known_error": "On oxides and fluorides with a U it was mostly too low, and came within a quarter of the measured ordering temperature for 7 of 9 in our first test but only 1 of 11 in a second, where it gave 0.1 to 2 times the measured one, and it was far too high for a ferromagnetic iodide."}, "notes": ["These values belong to the calculated collinear order, which may well not be the real one, and another order would have others.", "The couplings are from the energies of collinear orders, with the relaxed crystal held. 21 runs were made, in cells of up to 64 atoms. The k-meshes have 27 to 45 points.", "The model leaves out anisotropy, which can hold a collinear order against a small gain.", "The Curie–Weiss temperature is much rougher than an ordering temperature, and can have the wrong sign where couplings compete.", "A coupling's neighbours are the number of such pairs that an atom of its first site has, on average.", "With a U the couplings and magnons may still be too strong. Classical spins order too low, which can hide that in the temperature.", "An element's sites are numbered as they come in the structure.", "The values leave out spin–orbit coupling.", "The remaining notes are on the crystal's structure and ground state.", "The gap in r²SCAN+U may be too narrow, but a U on Mo or W can also open a gap in a crystal that is really a metal.", "The magnetic orders were compared without spin–orbit coupling, which is strong on W, and can change which is lowest.", "r²SCAN+U can choose the wrong magnetic order, or give one to a crystal that really has none.", "A U can give moments to a compound with one d electron that really has none, as it does the metal SrVO₃, and VO₂, whose ions really pair.", "With a U, an order of the d orbitals can distort a crystal far more than it really does."], "caution": "Some of these results are doubtful; see the notes after them.", "values": {"neel_temperature_K": null, "mean_field_temperature_K": null, "curie_weiss_temperature_K": 165, "model_keeps_the_order": false, "magnon_bandwidth_meV": null, "mean_spins_with_what_they_induce_μB": {"W1": 0.8, "W2": 1.2}, "chief_couplings": [{"pair": "W1–W2", "distance_Å": 3.72, "neighbours": 1, "spins": "parallel", "J_meV": 30.9}, {"pair": "W1–W2", "distance_Å": 3.72, "neighbours": 1, "spins": "opposed", "J_meV": 12.8}, {"pair": "W1–W2", "distance_Å": 3.79, "neighbours": 1, "spins": "parallel", "J_meV": 21.8}, {"pair": "W1–W2", "distance_Å": 3.79, "neighbours": 1, "spins": "opposed", "J_meV": 20.6}, {"pair": "W1–W2", "distance_Å": 4.14, "neighbours": 1, "spins": "parallel", "J_meV": 1.7}, {"pair": "W1–W1", "distance_Å": 5.29, "neighbours": 2, "spins": "parallel", "J_meV": 6.3}, {"pair": "W1–W1", "distance_Å": 5.54, "neighbours": 2, "spins": "opposed", "J_meV": -24.3}, {"pair": "W2–W2", "distance_Å": 5.3, "neighbours": 2, "spins": "parallel", "J_meV": 2.9}, {"pair": "W2–W2", "distance_Å": 5.3, "neighbours": 2, "spins": "opposed", "J_meV": 2.7}, {"pair": "W2–W2", "distance_Å": 5.54, "neighbours": 2, "spins": "opposed", "J_meV": -4.5}, {"pair": "W2–W2", "distance_Å": 5.56, "neighbours": 2, "spins": "opposed", "J_meV": -19.0}, {"pair": "W2–W2", "distance_Å": 5.59, "neighbours": 2, "spins": "parallel", "J_meV": -3.6}, {"pair": "W2–W2", "distance_Å": 5.59, "neighbours": 2, "spins": "opposed", "J_meV": 2.9}]}, "structure": {"cell": {"a": 5.536, "b": 5.561, "c": 9.344, "beta": 126.29}, "sites": [["W", "2a", 0, 0.2233, 0], ["W", "2a", 0.4446, 0.2761, 0.4994], ["O", "2a", 0.1778, 0.0429, 0.4987], ["O", "2a", 0.2297, 0.25, 0.2543], ["O", "2a", 0.2395, 0.4558, 0.9977], ["O", "2a", 0.7143, 0.2511, 0.7456], ["F", "2a", 0.6878, 0.0219, 0.0011], ["F", "2a", 0.7453, 0.4992, 0.0024]], "relaxed_in": "r²SCAN+U (U = 3 eV on W)", "starting_structure": "a calculated one from the Alexandria database"}, "ground_state": {"method": "r²SCAN+U", "program": "dft", "energy_above_hull_meV_per_atom": 0, "magnetic_order": "antiferromagnetic"}, "notes_on_the_results": {"notes": ["They are fitted to E = −Σ J e·e over pairs of unit vectors, so a positive J favours parallel spins. There are 16 couplings, out to 5.6 Å, which take in those of longer bonds. Of the couplings, 3 are too small to tell from none, and taken as none. The fit has no separate term for 2 bonds within that reach, the shortest at 5.59 Å, so their couplings are either missing or taken in by others. The fit misses the energies by 1.5 meV per spin, where those energies span 97 meV per spin. So large a misfit could hide weak couplings that matter, so the results are rough.", "All of one atom's couplings add up to: W1 +82.3, W2 +55.5 meV. In such a sum each counts as positive where it favours this order. In the model, parallel spins lie 8.9 meV per spin above this order, with the structure held.", "Cooled in UppASD, the model ends in a spiral or canted state, 13 meV per spin below this order. That gain is 27.5% of the cooled state's energy. In that state the W1–W2 pairs at 3.72 Å that are parallel in this order have a mean cosine of +0.50, and the W1–W2 pairs at 3.79 Å that are opposed in this order have a mean cosine of +0.94.", "In a classical Monte Carlo (UppASD) the cooled state orders at 184 K, against 368 K in mean field. Since that state isn't the collinear order that was calculated, neither of its temperatures is given as a value.", "With the same couplings, quantum spins that all had one S would have mean-field and Curie–Weiss temperatures (S + 1)/S times as large as these classical ones. But the model's moments differ in size, and if the real spins do too, no such factor holds.", "The remaining notes are on the crystal's structure and ground state.", "The crystal's structure is within 0.1 Å of space group Pmn2_1.", "The crystal's relaxation began in space group Cc with 8 atoms in the primitive cell, and didn't keep that symmetry.", "The lowest calculated mixture of competing phases rests on the fitted energy of W, with which that metal's compounds are usually off by 0.1 eV for each of its atoms, and seldom by over 0.3. Alloys and other metal-rich compounds of W are left out in r²SCAN+U, and one of them might lower the mixture.", "Against the structure on which the magnetic orders were first compared, the lowest one's relaxation shifts atoms by up to 0.32 Å.", "The ground state's band edges weren't searched for again with spin–orbit coupling, so its gap with that may be too wide."]}, "run_times": {"this_property": ["r²SCAN+U single point, 24 runs (spin-polarised): from 20 s (32 atoms, 45 k-points) to 97 s (64 atoms, 3×3×3 k-mesh) on 16 vCPUs, summing to 19 min.", "UppASD, classical Heisenberg Monte Carlo temperature scan with the model's ground state (8 spins and 52 couplings per cell, supercells of some thousands of spins): 41 s on 16 vCPUs (Intel Xeon).", "Together these used 5.3 vCPU-hours."]}}